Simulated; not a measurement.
{"formula": "SnS", "space_group": "Cmcm", "property": "point defect", "of": {"defect": "In on Sn's site"}, "method": {"name": "DD-RSH-CAM supercell at one k-point, with the atoms held where r²SCAN+rVV10 left them after a search in PBEsol, and corrected for its size", "program": "VASP 6.6.1, with our DFT code for the band gap and the permittivities, and pydefect 0.10.1 for the correction", "known_error": "Seventeen donors' levels were 0.19 eV from measured ones on average, but the six deeper than 0.1 eV were 0.4 off and the worst 1.7."}, "notes": ["Charges from +1 to −1 were calculated, in a supercell of 48 atoms whose images lie 11.6 Å apart. There, at one mean-value k-point, away from Γ, VASP relaxed seven defect structures with PBEsol, and then, with r²SCAN+rVV10, the best at each charge that the defect held. A relaxation stops, often at its first step in the second functional, once it is predicted to gain under 4 meV more in the first or 8 meV in the second, and that gain is counted. One that runs out of steps may have up to 50 meV left. The size correction (after Kumagai and Oba) uses a static permittivity taken as 20 to over 200 by axis. In our DFT code's perturbation theory with r²SCAN a polar vibration is imaginary, at 97i cm⁻¹, so the crystal has no static permittivity of its own, and that vibration is taken as real and very soft.", "Only the nearest neighbours are listed, so longer bonds may be left out.", "The remaining notes are on the crystal's structure and ground state.", "A real form can lie above another if it is made at high pressure or temperature. DFT can also misrank two forms, as r²SCAN puts rutile above anatase, and hcp Co above bcc."], "caution": "Some of these results are doubtful; see the notes after them.", "structure": {"cell": {"a": 4.062, "b": 11.565, "c": 4.063}, "sites": [["Sn", "4c", 0, 0.1251, 0.25], ["S", "4c", 0, 0.3476, 0.25]], "relaxed_in": "r²SCAN+rVV10", "starting_structure": "a measured one from the Crystallography Open Database"}, "values": {"host_band_gap_eV": 0.42}, "ground_state": {"method": "r²SCAN+rVV10", "program": "our DFT code", "energy_above_hull_meV_per_atom": 23, "magnetic_order": "none"}, "notes_on_the_results": {"notes": ["By its imaginary polar vibration the perfect crystal would distort at 0 K, and these numbers are for the undistorted form.", "VASP then ran DD-RSH-CAM on three of the defect's structures and on the perfect cell, with the atoms held. Those are the states that were stable in r²SCAN or might become so, and the hybrid hasn't tested any other charge. The valence-band top is the perfect cell's highest level, moved by r²SCAN's step from its k-point to the true top, and the gap of 0.4 eV is DD-RSH-CAM's by our DFT code. These values leave out spin–orbit coupling, which narrows the ground state's gap by 0.02 eV. DD-RSH-CAM's share of exact exchange falls from 100% at short range to 6% at long range, which is the inverse of the crystal's electronic permittivity, and is half way between at 0.4 Å.", "A carrier is widely spread in the hybrid. In so small a cell its exchange with itself and the size correction then make its level too deep, so that isn't settled. In our tests such acceptors came out 0.15 to 0.35 eV deeper than measured.", "As the Fermi level rises through the gap, the defect's charge goes from +1 to 0, then −1. (+1/0) isn't settled, and came out 0.10 eV above the valence-band top and 0.31 eV below the conduction-band bottom. (0/−1) isn't settled, and came out 0.15 eV above the valence-band top and 0.27 eV below the conduction-band bottom.", "Counting from the valence-band top, the study from r²SCAN+rVV10's energies, in HSE06's gap of 0.6 eV, has (+1/−1) at 0.15 eV. That puts (+1/−1) 0.42 eV below HSE06's conduction-band bottom.", "At a charge of −1, it has 5 S at 2.77 to 3.17 Å and 2 Sn at 3.32 Å, where Sn had 5 S at 2.57 to 2.89 Å. At a charge of 0, with one unpaired electron, it has 5 S at 2.65 to 3.13 Å, where Sn had 5 S at 2.57 to 2.89 Å. At a charge of +1, it has 5 S at 2.48 to 2.70 Å, where Sn had 5 S at 2.57 to 2.89 Å, and lies 0.6 Å off the site.", "At a charge of 0 a carrier has a wide orbital, which in so small a cell gains up to 0.11 eV too much by exchange with itself, so it may be bound that much less.", "The remaining notes are on the crystal's structure and ground state.", "The crystal lies 23 meV per atom above another structure of this formula, a measured one (COD 8104281) in space group Pnma.", "In r²SCAN+rVV10, a gap as narrow as this crystal's is often half the real one, or less."]}, "run_times": {"this_property": ["Our DFT code, r²SCAN DFPT permittivity and Born charges with their ground state (4 atoms, 240 k-points, 750-point k-mesh for the density and further k-points of its own for the field's response): 81 s on 4 vCPUs (AMD EPYC).", "Our DFT code, RPA@r²SCAN dielectric matrix at one q-point with its ground state (4 atoms, 6 k-points, 857 empty bands, 150 eV screening cutoff): 10 s on 4 vCPUs (AMD EPYC).", "Our DFT code, DD-RSH-CAM single point (4 atoms, 300 k-points): 34 s on 16 vCPUs (AMD EPYC).", "Our DFT code, DD-RSH-CAM's screened stand-in single point with band energies, 3 runs (4 atoms, 300 k-points): from 76 s (bands at 5 k-points) to 97 s (bands at 7 k-points) on 16 vCPUs (AMD EPYC), summing to 4.3 min.", "Our DFT code, r²SCAN single point, 2 runs (4 atoms): 4 s (120 k-points) and 5 s (400 k-points) on 4 vCPUs.", "Our DFT code, r²SCAN single point with band energies, 5 runs (4 atoms): from 3 s (240 k-points, bands at 10 k-points) to 15 s (240 k-points, bands at 239 k-points) on 4 vCPUs, summing to 32 s.", "Our DFT code, HSE06 single point with band energies (4 atoms, 300 k-points, bands at 5 k-points): 73 s on 16 vCPUs (AMD EPYC).", "Our DFT code, r²SCAN DFPT Γ-point phonons, permittivity and Born charges with their ground state (4 atoms, 240 k-points, 750-point k-mesh for the density and further k-points of its own for the field's response): 39 s on 16 vCPUs (AMD EPYC).", "pydefect, finite-size charge corrections, 8 runs: 2 to 4 s each on 4 vCPUs, summing to 20 s.", "Its runs, timed or not, include those on the perfect crystal, and the semilocal search for the defect's structures."]}}